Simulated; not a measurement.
{"formula": "Li3Rh2Ga3", "space_group": "R3m", "property": "optical response and colour of a metal", "method": {"name": "r²SCAN", "program": "dft", "known_error": "In our tests on 21 metals, its reflectance near 633 nm missed the measured one by 4 percentage points in the median, but by 19 to 28 in copper, TiN and AuAl₂, and in an earlier test by 38 in VN."}, "notes": ["The spectrum is that of independent particles, without local fields or spin–orbit coupling. The free electrons' damping isn't calculated, but taken as 0.1 eV. The transitions between bands are smeared by 0.1 eV, and their lifetimes, which would smooth peaks and dips, are left out.", "A reflectance is a flat surface's at normal incidence, and the colour is that of its mirror reflection in daylight. They and ε are means over polarisations. The film is free-standing and has that mean ε, and the sunlight is AM1.5G. The sphere is far smaller than the wavelength, and a value for a range is a mean over photon energy. The dip is the lowest clear local minimum from 390 to 750 nm, and its place is only rough.", "The lowest plasmon is taken as the first energy at which ε₁ rises through zero with an ε₂ under 2, or under 5 if that zero is sharp. The strongest peak of energy loss can lie far higher. Over 8 eV ε₁ often grazes zero, so the plasmon can be many eV wide, and another zero could have counted. Its energy hasn't been tested against measurement."], "values": {"unscreened_plasma_energy_of_free_electrons_eV": 5.37, "least_unscreened_plasma_energy_over_polarisations_eV": 3.21, "polarisation_of_plasmon_and_onset": "across c", "lowest_plasmon_eV": 13.75, "interband_onset_eV": null, "reflectance_percent": {"450 nm": 50, "550 nm": 58, "633 nm": 64, "650 nm": 67}, "permittivity_at_633_nm": {"ε1": -8.0, "ε2": 9.6}, "dip_in_reflectance": {"wavelength_nm": 400, "reflectance_percent": 42}, "interband_ε2": {"0.5 eV": 138, "0.75 eV": 62, "1 eV": 35, "1.25 eV": 20, "1.5 eV": 12, "2 eV": 9.6, "3 eV": 7.6, "5 eV": 3.9}, "plasmonic_quality_−ε1/ε2_at_633_nm": 0.84, "colour_CIELAB": {"L*": 81, "a*": 0, "b*": 9, "C*": 9}, "sunlight_absorbed_by_an_opaque_piece_percent": 29, "daylight_through_a_10_nm_film_percent": 38, "width_of_hyperbolic_range_eV": 0.0, "absorption_of_a_small_sphere_in_water_um2_per_um3": {"400 to 700 nm": 28, "700 to 1350 nm": 3.2}, "mean_interband_ε2_from_800_to_2500_nm": 45}, "structure": {"cell": {"a": 4.231, "c": 20.81}, "sites": [["Li", "3a", 0, 0, 0], ["Li", "3a", 0, 0, 0.1289], ["Li", "3a", 0, 0, 0.5001], ["Rh", "3a", 0, 0, 0.2559], ["Rh", "3a", 0, 0, 0.7451], ["Ga", "3a", 0, 0, 0.3799], ["Ga", "3a", 0, 0, 0.6223], ["Ga", "3a", 0, 0, 0.8706]], "relaxed_in": "r²SCAN", "starting_structure": "a calculated one from the Alexandria database"}, "ground_state": {"method": "r²SCAN", "program": "dft", "energy_above_hull_meV_per_atom": 0, "magnetic_order": "none"}, "notes_on_the_results": {"notes": ["The free electrons' plasma energy is 5.37 eV (6.2 across c and 3.2 along c). The plasmon is given for light polarised across c, where the crystal conducts best. That polarisation's ε₁ first rises through zero at 5.17 eV, but with an ε₂ of 3.6 that is too damped to count as a plasmon. With such a loss a zero counts only if its width is under a fifth of its energy, and this one's width is 2.12 eV. The lowest zero that is sharp, or has little loss, is the plasmon at 13.75 eV.", "Up to 8 eV, the mean ε₂ of the transitions between bands has a local peak of 7.9 at 6.7 eV. For light polarised across c, the ε₂ of the transitions between bands is already over 1 at 0.3 eV, the lowest energy that is looked at, so no onset is given. A clear window, in which it stays under 1 just above the plasmon, is looked for only where the plasmon lies under 5 eV.", "At 633 nm, depending on the polarisation, it reflects 66% across c and 61% along c, a contrast of 5 points.", "Between 0.5 and 5 eV, a small sphere of it in water absorbs with its most prominent peak at 4.55 eV, where its cross-section for each volume is 92 μm² per μm³ and ε is −1.7 + 4.6i for the polarisation that absorbs most. The sphere's plasmon needs ε₁ near −3.5 and a small ε₂.", "From 0.3 eV, the lowest energy that is looked at, to 0.44 eV, ε₁ is negative for one polarisation and positive for another, and that is the widest of several such stretches. But to count as hyperbolic it has to be larger in size than ε₂ in both, and no such range is 0.05 eV wide. Within that stretch it comes nearest at 0.30 eV, where ε is −315 + 301i across c and 78 + 254i along c."]}, "run_times": {"this_property": ["r²SCAN single point with independent-particle optics (8 atoms, 500 k-points, 87 bands, k·p interpolation between the k-points): 53 s on 4 vCPUs (Intel Xeon)."]}}